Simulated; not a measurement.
{"formula": "C14H14MnN10", "space_group": "P2_1/c", "property": "refractive index and optical absorption", "method": {"name": "r²SCAN+rVV10 by independent particles, moved to HSE06's gap, without excitons, local fields, phonons or spin–orbit coupling", "program": "dft", "known_error": "We have no test on magnets, and in our tests on 54 other crystals with direct gaps over 1.2 eV, it missed the refractive index measured below the gap by 3% on average."}, "notes": ["The onsets share the error of HSE06's gap. We have no test on such magnets, and in our tests on 44 magnetic insulators of 3d metals HSE06 missed the measured gap by 0.7 eV on average.", "Coordinates of k are in the reciprocal axes of the conventional cell.", "The remaining notes are on the crystal's structure and ground state.", "r²SCAN makes azides too stable beside N₂. So an azide can seem stable though the real one would release energy by giving off N₂.", "Without a U, the gap in r²SCAN+rVV10 of a compound with moments on an open d shell can be several times too narrow.", "r²SCAN+rVV10 can choose the wrong magnetic order, or give one to a crystal that really has none."], "caution": "Some of these results are doubtful; see the notes after them.", "structure": {"cell": {"a": 12.045, "b": 8.466, "c": 7.835, "beta": 101.79}, "sites": [["Mn", "2a", 0, 0, 0], ["C", "4e", 0.1325, 0.1781, 0.5375], ["C", "4e", 0.2095, 0.0654, 0.6166], ["C", "4e", 0.2443, 0.1198, 0.1709], ["C", "4e", 0.3079, 0.1135, 0.7317], ["C", "4e", 0.3254, 0.2235, 0.2552], ["C", "4e", 0.3732, 0.6733, 0.2802], ["C", "4e", 0.388, 0.5026, 0.328], ["N", "4e", 0.0502, 0.5949, 0.758], ["N", "4e", 0.0806, 0.7126, 0.8313], ["N", "4e", 0.1115, 0.6722, 0.4112], ["N", "4e", 0.1475, 0.167, 0.0656], ["N", "4e", 0.4645, 0.055, 0.9534], ["H", "4e", 0.0555, 0.1421, 0.4486], ["H", "4e", 0.1905, 0.5583, 0.0916], ["H", "4e", 0.2548, -0.0069, 0.1875], ["H", "4e", 0.2943, 0.7158, 0.3134], ["H", "4e", 0.3649, 0.6901, 0.1399], ["H", "4e", 0.4015, 0.1803, 0.3406], ["H", "4e", 0.4442, 0.7423, 0.3498]], "relaxed_in": "r²SCAN+rVV10", "starting_structure": "a measured one from the Crystallography Open Database"}, "values": {"refractive_index_at_long_wavelengths": 1.92, "electronic_permittivity": 3.67, "refractive_index_at_589_nm": 2.1, "refractive_index_at_589_nm_by_polarisation": {"at 33° from c": 1.6, "along b": 2.17, "at 45° from a": 2.43}, "birefringence_at_long_wavelengths": 0.583, "birefringence_at_589_nm": 0.83, "abbe_number": null, "onset_of_direct_absorption_at_1_per_μm_eV": 1.98, "onset_above_band_gap_eV": 0.06, "onset_of_direct_absorption_at_10_per_μm_eV": 3.75, "direct_absorption_at_589_nm_per_μm": 3.8, "efficiency_of_an_ideal_solar_cell_0.5_μm_thick_by_direct_absorption_percent": 13.7}, "ground_state": {"method": "r²SCAN+rVV10", "program": "dft", "energy_above_hull_meV_per_atom": 280, "magnetic_order": "antiferromagnetic"}, "notes_on_the_results": {"notes": ["Every transition is moved up by 1.16 eV, which makes the least direct gap 1.93 eV, as in HSE06. That is also its band gap, to within 0.02 eV.", "The transition across r²SCAN+rVV10's least direct gap, at the zone-boundary point k = (0.5, 0, 0), is forbidden or nearly so: its Kane energy 2|p|²/m is under 0.01 eV. The first transition at that point whose mean Kane energy is 1 eV or more lies 2.02 eV higher.", "Some polarisation reaches 1 per μm at 1.97 eV, but from 2.44 to 3.12 eV none does, and only at 3.18 eV do they all. The first polarisation lies at 36° from a and the last at 23° from c, 89° apart. In between, the strongest absorption falls back to 0.00 per μm, at 2.59 eV.", "Up to 9 eV, the mean ε₂, smoothed by 0.1 eV, has peaks of 0.83 at 2.2 eV, 6.3 at 4.1 eV and 3.7 at 6.9 eV.", "Light of 589 nm lies above the direct gap, so the index there is the real part of a complex one, which we haven't tested and which can change fast with the wavelength. The mean index doesn't rise from 656 nm to 486, where it is 2.07 and 1.97, so it has no Abbe number.", "Sunlight (AM1.5G) offers 16.4 mA/cm² above the band gap of 1.92 eV, of which a film 500 nm thick on a mirror, with no reflection at its front, absorbs 9.3. With only the radiative loss of a perfect absorber with that gap, a film's efficiency would be 13.7%. That is as uncertain as the absorption near the edge.", "The shift exceeds the gap that it corrects, so the strength of the absorption near the edge is uncertain. Where that absorption is strong, the index is uncertain too, even at long wavelengths. In a magnet one shift for all transitions is crude, and those within an ion's own shell, which colour many such crystals, are missing.", "A weaker band lies below the main absorption, and the onset at 1 per μm may be either's.", "The remaining notes are on the crystal's structure and ground state.", "Its volume ends 8% smaller than in the measured structure from which it began."]}, "run_times": {"this_property": ["HSE06 single point with band energies (78 atoms, 12 k-points, bands at 6 k-points, spin-polarised): 84 s on 32 vCPUs (AMD EPYC).", "r²SCAN+rVV10 single point with independent-particle optics (78 atoms, 60 k-points, 334 bands, k·p interpolation between the k-points, spin-polarised): 3.9 min on 16 vCPUs (AMD EPYC).", "r²SCAN+rVV10 single point with independent-particle optics (78 atoms, 60 k-points, 1 k-point for the optics, 103 empty bands, spin-polarised): 4.0 min on 16 vCPUs (AMD EPYC).", "Together these used 2.8 vCPU-hours."]}}